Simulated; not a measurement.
{"formula": "VIrPt2", "space_group": "Ama2", "property": "magnetic ordering temperature, exchange couplings and magnons", "method": {"name": "r²SCAN linear response, with a classical Monte Carlo", "program": "The DFT code and UppASD 6.0.2"}, "notes": ["The spins are turned slightly, with all the electrons free to relax, and the energy is mapped on E = −Σ J e·e over pairs of unit vectors, so a positive J favours parallel spins.", "The model leaves out anisotropy, which can hold a collinear order against a small gain.", "The Curie–Weiss temperature is much rougher than an ordering temperature, and can have the wrong sign where couplings compete.", "A coupling's neighbours are the number of such pairs that an atom of its first site has, on average.", "The values leave out spin–orbit coupling.", "The remaining notes are on the crystal's structure and ground state.", "r²SCAN can give a metal moments that are too large, or that the real one lacks, and can choose the wrong order."], "caution": "Some of these results are doubtful; see the notes after them.", "values": {"neel_temperature_K": null, "mean_field_temperature_K": null, "curie_weiss_temperature_K": 137, "model_keeps_the_order": false, "magnon_bandwidth_meV": null, "mean_spins_with_what_they_induce_μB": {"V": 0.55}, "chief_couplings": [{"pair": "V–V", "distance_Å": 3.79, "neighbours": 2, "spins": "opposed", "J_meV": -1.27}, {"pair": "V–V", "distance_Å": 3.89, "neighbours": 4, "spins": "opposed", "J_meV": -0.57}, {"pair": "V–V", "distance_Å": 4.43, "neighbours": 2, "spins": "parallel", "J_meV": -1.46}, {"pair": "V–V", "distance_Å": 5.46, "neighbours": 4, "spins": "parallel", "J_meV": 6.88}, {"pair": "V–V", "distance_Å": 5.49, "neighbours": 2, "spins": "parallel", "J_meV": 5.0}, {"pair": "V–V", "distance_Å": 6.67, "neighbours": 4, "spins": "opposed", "J_meV": -1.29}, {"pair": "V–V", "distance_Å": 7.38, "neighbours": 4, "spins": "opposed", "J_meV": 1.37}]}, "structure": {"cell": {"a": 4.429, "b": 9.445, "c": 5.493}, "sites": [["V", "4b", 0.25, 0.1628, 0], ["Ir", "4b", 0.25, 0.4193, 0.2527], ["Pt", "4b", 0.25, 0.1681, 0.5063], ["Pt", "4b", 0.25, 0.4134, 0.7474]], "relaxed_in": "r²SCAN", "starting_structure": "a calculated one from the Open Quantum Materials Database"}, "ground_state": {"method": "r²SCAN", "program": "dft", "energy_above_hull_meV_per_atom": 63, "magnetic_order": "antiferromagnetic", "kind_of_order_is_decided_in_this_method": false}, "notes_on_the_results": {"notes": ["In this calculation it is a metal.", "All of one atom's couplings add up to: V +43.1 meV. In such a sum each counts as positive where it favours this order. The model fades them out between 12 and 24 Å, and each sum is of the faded ones, though the chief couplings are given whole. In the model, parallel spins lie 3.9 meV per spin above this order, with the structure held.", "Cooled in UppASD, the model ends in a spiral or canted state, 1.7 meV per spin below this order. That gain is 7.4% of the cooled state's energy. In that state the V–V pairs at 7.03 Å that are parallel in this order have a mean cosine of −0.14, and the V–V pairs at 7.38 Å that are opposed in this order have a mean cosine of +0.84.", "In a classical Monte Carlo (UppASD) the cooled state orders at 133 K, against 180 K in mean field. Since that state isn't the collinear order that was calculated, neither of its temperatures is given as a value. Couplings from small turns may not hold so far from the calculated order, so they suggest only that turning some spins would lower it. Moments this small change their size as they turn, which the model leaves out, so the temperatures may be wrong by a factor of two or more.", "The response is on a k-mesh of 891 points, with a smearing of 0.1 eV.", "A metal's distant couplings converge slowly. In our test on 142 metals of up to 16 atoms, by the force theorem, a k-mesh 1.5 times as fine, with the couplings faded out by 36 Å, changed the mean-field temperature by a median 1%. It changed those stiffnesses and magnon speeds that we would give as values by a median 3%, and one in ten by over 14%, and it reversed the order's stability against small turns in 9 of the metals.", "The remaining notes are on the crystal's structure and ground state.", "The magnetic order is undecided, since the lowest states are too close to rank with confidence."]}, "run_times": {"this_property": ["r²SCAN single point (8 atoms, 120 k-points, spin-polarised, light settings): 18 s on 4 vCPUs (Intel Xeon).", "r²SCAN single point with exchange couplings (8 atoms, 891 k-points, spin-polarised): 19 min on 16 vCPUs (Intel Xeon).", "UppASD, classical Heisenberg Monte Carlo temperature scan with the model's ground state (2 spins and 1,012 couplings per cell, supercells of some thousands of spins): 13 min on 2 vCPUs (AMD EPYC).", "Together these used 5.4 vCPU-hours."]}}